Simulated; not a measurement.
{"property": "core-level binding energies and their shifts (XPS)", "surface": "AlN(10-10), with one OH on each top Al and one H on each top N", "species": "What this step leaves on the surface.", "step": "First ligand exchange, on AlN(10-10), with one OH on each top Al and one H on each top N: WF₆ binds at O–H and loses F as HF", "equation": "O–H* + WF₆ → O–WF₅* + HF", "notation": "A star marks what is bound to the surface.", "molecules": ["WF₆, tungsten hexafluoride", "HF, hydrogen fluoride"], "structure_from": "r²SCAN+rVV10 in our DFT code relaxed it, after a search with a learned potential. In that functional the step's energy is -0.48 eV, where a negative one is downhill. That doesn't show that the step occurs, and the product may have lower forms.", "series": ["Core levels after a step on several surfaces: WF₆ binds at X–H and loses F as HF, changing the surface"], "slab": "The slab was cut from the bulk crystal, with 4 bilayers and the same ending on its back. That and the lowest 2 bilayers are held. The best arrangements from annealing with the learned potential PET-MAD-S were at most 0.01 eV lower in DFT. Here its cell has 48 Al, 48 N, 12 O, 23 H, W and 5 F in all, on 0.93 nm², which makes 1.08 of the added species per nm². The clean face is metastable, as a rearranged form of a slab of 132 atoms lies about 1.3 eV lower in r²SCAN+rVV10.", "definition": "A binding energy is the energy that takes one electron out of that atom's core shell, with the other electrons relaxed and the nuclei held, as in the main line of an X-ray photoelectron spectrum (XPS). It counts from the clean face's vacuum level, with the substrate's own lines held where they are on the clean face, as spectra are aligned in practice. A measured spectrum counts from the sample's Fermi level, and so lies several eV lower, so it's the distances between the lines here, the substrate's included, that compare with one. A shift is this line less the other, so that a positive one is a higher binding energy. Its initial-state part is the change in the depth of the shell's Kohn–Sham level without a hole, and its final-state part is the rest, which is negative where the hole is better screened. Satellites, multiplets and vibrations are left out.", "method": "Plane-wave PAW DFT in VASP 6.6.1, in r²SCAN, HSE06 and PBEsol, all on that one structure, with a cutoff of 450 eV, real-space projectors, Gaussian smearing of 0.05 eV, the Γ point, and the Coulomb kernel cut off across the vacuum. The PAW files are Al_GW, N_GW, O, H, W_sv_GW and F. Each energy is the difference of two self-consistent total energies, with and without the hole (ΔSCF). The hole is spherical and has no spin, and the rest of the core is frozen. The runs have no spin. The electron leaves the slab. Our own classical correction turns the thin slab, with a hole in every cell, into a thick solid with one hole. It treats the hole as a charge in a layered dielectric (after Komsa and Pasquarello, Phys. Rev. Lett. 110, 095505, 2013), whose permittivity is the slab's own answer to a field in r²SCAN. With a hole the bands' fillings are held, with few or no empty bands, so VASP's warnings of too few bands and of their order are expected. The energy is minimised until a step gains under 3 meV, or for at most 16 steps (twice, if those still gain over 30), in PBEsol from the ground state's orbitals, and then in each other functional from the last one's. That aims at the state which grows out of the ground state, though where the hole pulls an empty level down, electrons can drift into it. Charges are Bader's, from critic2, and count the hole's own. They're only a rough guide to a shift, since a hole makes its atom's basin swell, and the border between two atoms of one element moves easily. So a species' gain of Bader electrons overstates what the hole draws from the slab, most of all where its atom is bonded to the surface. A bond here is a distance within about 0.4 Å of the sum of two covalent radii.", "scale": "The calculation gives only differences, so each functional is made to match one measured line of each element, which no shift depends on: W 4f7/2 at 31.4 eV from the Fermi level in tungsten (as given by the X-Ray Data Booklet), with HSE06 made to match r²SCAN on a smaller cell of it; F 1s at 694.31 eV in HF gas (as given by Beach, 1985); O 1s at 539.9 eV in H2O gas (as given by Ozaki et al., 2016); Al 2p3/2 at 72.7 eV from the Fermi level in aluminium (as given by Preobrajenski et al., 2021), with HSE06 made to match r²SCAN on AlCl3 gas instead; N 1s at 405.52 eV in NH3 gas (as given by Jana and Herbert, 2023). ", "known_errors": "Our lab check was on OH, water and small molecules on oxides, half of them on TiO₂. r²SCAN missed 14 measured shifts between two lines of one element in one sample by 0.30 eV on average, or 11% of their mean size (HSE06 by 0.31 eV and PBEsol by 0.29 eV), and by 1.1 at most, and had the right sign in 14 of the 14 of 0.2 eV or more. It missed 4 distances between lines of unlike elements by 0.34 eV on average, or 0.16% (HSE06 by 0.26 eV and PBEsol by 0.53 eV), and by 0.5 at most. That met our own marks. It had no case like this one, with such a species on this sort of substrate, so these values' errors may be larger. A transition metal's own line in a compound is less sure: r²SCAN missed 6 measured shifts of Ti, Cr, Fe and Co between gases by 0.45 eV on average, or 18% (HSE06 by 0.30 eV). The scale of W and Al is set in a metallic crystal, and carries over to other materials less well. On such scales r²SCAN's binding energies of gases were off from measurements by -0.1 to +0.1 eV for Sn, -1.2 to -0.3 eV for Ti, -1.1 to -0.3 eV for Cr, +0.3 to +0.4 eV for Fe and +0.2 to +0.9 eV for Co (at most 0.3%), and no other element was tested. A distance between such a line and another element's has that error too, and shifts between like compounds should be surer. On the molecules by which we chose the PAW files, r²SCAN's shifts differed on average from those of all-electron PySCF, whose whole core relaxes, by 0.07 eV for W (1%; 4 molecules; 0.03 eV in the final-state part alone), 0.03 eV for F (3%; 8 molecules; 0.01 eV in the final-state part alone), 0.03 eV for O (2%; 8 molecules; 0.05 eV in the final-state part alone), 0.15 eV for Al (6%; 6 molecules; 0.09 eV in the final-state part alone) and 0.04 eV for N (1%; 8 molecules; 0.02 eV in the final-state part alone). In tests on a few insulators and semiconductors, a line moved by 0.03 eV on average and 0.16 at most with the holes twice as far apart, at the same coverage (21 holes, in PBEsol); by 0.03 eV on average and 0.10 at most with a thicker slab (9 holes, in PBEsol); by 0.01 eV on average and 0.08 at most with a finer k-mesh (15 holes, in PBEsol); by 0.03 eV on average and 0.13 at most with a cutoff of 600 eV and exact projectors (9 holes, in r²SCAN). Between our thin slabs of one compound, the distance of the substrate's own lines from each other varies by up to about 0.4 eV (0.7 in SrTiO₃). No shift of a surface species from a free molecule was checked against measurements, and such a one also has the error of the face's vacuum level. The lines are for this coverage, and include the field of the species in the other cells. In three PBEsol tests outside metals, a quarter of the coverage moved a line by 0.14 to 0.37 eV, or 14 to 27% of the species' change to the vacuum level. A line also depends on its structure: bonds 0.02 Å shorter moved one molecule's Hf 4f by 0.22 eV.", "doubts_on_the_structure": ["Each line's atom is described by its bonds in the structure that was used."], "substrate": {"about": "Its own lines are of a hole on one atom near the clean slab's middle, which is only 6 Å under its outermost atoms, moved by their initial-state shifts to the mean of that element's atoms there.", "binding_energy_eV": {"Al 2p3/2": {"r²SCAN": 78.35, "HSE06": 78.31, "PBEsol": 78.13}, "N 1s": {"r²SCAN": 401.78, "HSE06": 401.89, "PBEsol": 401.87}}, "electronic_permittivity_in_the_slab's_middle_in_r²SCAN": 4.1, "change_of_the_vacuum_level_from_the_clean_face's_in_r²SCAN_eV": 0.87}, "lines": [{"line": "W 4f7/2", "atom": "W1", "which_is": "W in F5W, bonded to 5 F, and to O of the surface", "atoms_like_it_with_itself": 1, "bond_lengths_ang": {"F": [1.83, 1.86, 1.86, 1.86, 1.89], "surface O": [1.81]}, "height_over_the_clean_face's_outermost_heavy_atom_ang": 1.7, "rerun": "So r²SCAN and HSE06 were run again from r²SCAN's own ground state, which stops sooner, with less of that transfer, and those are the values here. Where a transfer is real, the first value may be the better one. PBEsol's correction for the images takes the new dipole too. At first r²SCAN gave 41.87 eV.", "doubt": "Its energy was slow to settle, probably as electrons drifted into a level that the hole pulls down. So every functional's value may include some or all of that transfer, and a measured line may be split, or lie higher. The functionals differ by over 1 eV, which is far more than usual.", "binding_energy_eV": {"r²SCAN": 42.71, "HSE06": 43.22, "PBEsol": 41.81}, "shifts": [{"from": "free WF6's W bonded to 6 F", "eV": {"r²SCAN": -3.16, "HSE06": -3.23, "PBEsol": -3.37}, "initial-state_part_in_r²SCAN_eV": -1.47, "final-state_part_in_r²SCAN_eV": -1.69}], "in_r²SCAN": {"bader_charge_without_and_with_the_hole_e": [3.35, 3.21], "species'_gain_of_bader_electrons_with_the_hole": 0.47, "correction_for_the_hole's_images_already_included_eV": 4.0}}, {"line": "F 1s", "atom": "F2", "which_is": "F in F5W, bonded to W", "atoms_like_it_with_itself": 5, "bond_lengths_ang": {"W": [1.86]}, "height_over_the_clean_face's_outermost_heavy_atom_ang": 1.2, "binding_energy_eV": {"r²SCAN": 690.93, "HSE06": 690.96, "PBEsol": 690.81}, "shifts": [{"from": "free WF6's F bonded to W", "eV": {"r²SCAN": -2.47, "HSE06": -2.49, "PBEsol": -2.53}, "initial-state_part_in_r²SCAN_eV": -1.2, "final-state_part_in_r²SCAN_eV": -1.27}], "in_r²SCAN": {"bader_charge_without_and_with_the_hole_e": [-0.62, 0.04], "species'_gain_of_bader_electrons_with_the_hole": 0.17, "range_of_the_like_atoms'_initial-state_shifts_from_this_one_eV": [-0.57, 0.21], "correction_for_the_hole's_images_already_included_eV": 4.07}}, {"line": "O 1s", "atom": "O3", "which_is": "surface O bonded to Al, and to W of the species", "atoms_like_it_with_itself": 1, "bond_lengths_ang": {"Al": [1.78], "species W": [1.81]}, "height_over_the_clean_face's_outermost_heavy_atom_ang": 0.0, "binding_energy_eV": {"r²SCAN": 537.03, "HSE06": 537.11, "PBEsol": 536.96}, "in_r²SCAN": {"bader_charge_without_and_with_the_hole_e": [-1.21, -0.75], "correction_for_the_hole's_images_already_included_eV": 4.0}}], "agreement_of_the_functionals": {"shifts_whose_sign_they_agree_on": 2, "shifts_whose_sign_they_disagree_on": 0, "their_mean_span": "0.14 eV, or 5% of the shifts' mean size"}, "clean_face's_top_atoms'_binding_energies_in_r²SCAN_eV": ["O bonded to H and Al, 0.0 Å deep: 536.44"], "structure": {"about": "In Å, with z along the outward normal. The atoms with lines are numbered, and the rest of the species and the slab's nearest atoms follow.", "cell_ang": [[10.556, 0.0, 0.0], [-4.685, 8.773, 0.0], [0.0, 0.0, 27.0]], "atoms": ["W1 0.00 0.00 0.00", "F2 0.55 1.70 -0.50", "O3 0.37 -0.65 -1.65", "F -1.74 0.42 -0.60", "F -0.71 -1.62 0.58", "F 1.61 -0.45 0.75", "F -0.53 0.78 1.61", "Al 0.17 -0.27 -3.38", "H -2.13 -2.02 -0.92", "H -0.93 1.74 -2.48", "H 1.48 -2.72 -2.41", "H -3.64 0.27 -2.45", "H 1.81 3.16 -2.45", "H -1.24 3.86 -1.17", "N -0.72 1.39 -3.42", "O -2.48 -2.44 -1.71", "N -0.93 -1.53 -4.22", "N 1.82 -0.06 -4.23", "H -3.97 2.40 -1.16", "O 3.20 0.58 -1.71", "N 1.62 -3.00 -3.39", "O -1.98 3.52 -1.70", "N -3.45 -0.09 -3.40", "H 3.91 0.99 -1.19", "N 2.02 2.83 -3.40", "O 0.71 4.94 -1.70", "Al 2.93 1.17 -3.30", "O -4.70 2.05 -1.69", "Al -2.58 -1.76 -3.30"]}, "run_times": ["the ground state of a slab in VASP, in PBEsol and then r²SCAN and then HSE06, with its answer to a field (137 atoms): 1,312 s on 16 vCPUs (AMD EPYC).", "a core hole of a slab in VASP, in PBEsol and then r²SCAN and then HSE06, 3 runs (137 atoms): 757 to 1,598 s each on 16 vCPUs (AMD EPYC, Intel Xeon).", "a core hole of a slab in VASP, in r²SCAN and then HSE06 (137 atoms): 1,098 s on 16 vCPUs (AMD EPYC)."]}